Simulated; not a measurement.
{"formula": "MgSnO3", "space_group": "R3c", "property": "point defect", "of": {"defect": "Al on Mg's site"}, "method": {"name": "HSE06 supercell at one k-point, with the atoms held where r²SCAN left them after a search in PBEsol, and corrected for its size", "program": "VASP 6.6.1, with our DFT code for the band gap and the permittivities, and pydefect 0.10.1 for the correction", "known_error": "Twenty donors' levels were 0.13 eV from measured ones on average, but the eight deeper than 0.1 eV were 0.3 off and the worst 1.2."}, "notes": ["Charges from +1 to −1 were calculated, in a supercell of 80 atoms whose images lie 10.5 Å apart. There, at one mean-value k-point, away from Γ, VASP relaxed eight defect structures with PBEsol, and then, with r²SCAN, the best at each charge that the defect held. A relaxation stops, often at its first step in the second functional, once it is predicted to gain under 4 meV more in the first or 8 meV in the second, and that gain is counted. One that runs out of steps may have up to 50 meV left. The size correction (after Kumagai and Oba) uses a static permittivity of 9.7 to 12.4 by axis.", "Only the nearest neighbours are listed, so longer bonds may be left out.", "The remaining notes are on the crystal's structure and ground state.", "The gap in r²SCAN is typically 20 to 30% too narrow, by our tests."], "caution": "Some of these results are doubtful; see the notes after them.", "values": {"host_band_gap_eV": 4.14, "stable_charges": [1, 0], "transition_levels": [{"charges": "+1/0", "above_valence_band_eV": 4.1, "below_conduction_band_eV": 0.04, "kind": "shallow donor"}]}, "structure": {"cell": {"a": 5.238, "c": 14.04}, "sites": [["Mg", "6a", 0, 0, 0], ["Sn", "6a", 0, 0, 0.2091], ["O", "18b", 0.0355, 0.3635, 0.2741]], "relaxed_in": "r²SCAN", "starting_structure": "a calculated one from the Alexandria database"}, "ground_state": {"method": "r²SCAN", "program": "our DFT code", "energy_above_hull_meV_per_atom": 6, "magnetic_order": "none"}, "notes_on_the_results": {"notes": ["VASP then ran HSE06 on two of the defect's structures and on the perfect cell, with the atoms held. Those are the states that were stable in r²SCAN or might become so, and the hybrid hasn't tested any other charge. The valence-band top is the perfect cell's highest level, moved by r²SCAN's step from its k-point to the true top, and the gap of 4.1 eV is HSE06's by our DFT code. These values leave out spin–orbit coupling, which hardly changes the ground state's gap.", "As the Fermi level rises through the gap, the defect's charge goes from +1 to 0. (+1/0) is shallow: no deeper state of its electron was found, and a hydrogen-like model with a calculated band mass of 0.33 free-electron masses binds it by roughly 0.04 eV. No negative state was found to be stable in the gap.", "Counting from the valence-band top, the study from r²SCAN's energies, in the same gap, has (+1/0) shallow, about 0.04 eV from the conduction-band bottom by a hydrogen-like model.", "At a charge of +1, it has 6 O at 1.92 to 2.02 Å, where Mg had 6 O at 2.04 to 2.18 Å.", "In HSE06 some of the charge is in a band at a charge of 0, so that state is left out.", "At a charge of −1 the extra electrons spread widely from each of the search's usual starting structures that settled in PBEsol, whose conduction band lies too low. So four distorted starting structures were relaxed again at a k-point where that band lies 0.63 eV higher. None gave a settled structure with those electrons localised in the gap. A DX centre isn't ruled out.", "These further numbers aren't settled. A state at a charge of 0 isn't counted, since some of the charge is in a band. If it is counted, then by HSE06's own states, at +1 and 0, (+1/0) lies 0.50 eV inside the conduction band. The energy of so spread an electron depends on the cell. At its one k-point, the perfect crystal's lowest empty level lies 0.88 eV above the conduction-band bottom, and the electron gains up to 0.15 eV by exchange with itself.", "A shallow level's depth isn't the hybrid's own, since the model takes its mass and permittivity from the study in r²SCAN. HSE06 often makes so wide a gap too narrow, by a few tenths of an eV or, in the widest, by over 2 eV, so levels may lie further from one edge or both than is given, and one just inside the true gap may be missed."]}, "run_times": {"this_property": ["Our DFT code, r²SCAN single point (10 atoms, 108 k-points): 7 s on 4 vCPUs (AMD EPYC).", "Our DFT code, HSE06 single point with band energies (10 atoms, 4×4×4 k-mesh, bands at 2 k-points): 19 s on 16 vCPUs (AMD EPYC).", "Our DFT code, r²SCAN single point with band energies (10 atoms, 196 k-points, bands at 4 k-points): 9 s on 4 vCPUs (AMD EPYC).", "Our DFT code, r²SCAN DFPT Γ-point phonons, permittivity and Born charges with their ground state (10 atoms, 108 k-points, further k-points of its own for the field's response): 22 s on 16 vCPUs (AMD EPYC).", "pydefect, finite-size charge corrections, 15 runs: 2 to 3 s each on 4 vCPUs, summing to 33 s.", "Its runs, timed or not, include those on the perfect crystal, and the semilocal search for the defect's structures."]}}